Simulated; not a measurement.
{"formula": "CaBr2·6H2O", "space_group": "P321", "property": "large polarons", "method": {"name": "r²SCAN+rVV10, by Fröhlich's model and Feynman's solution of it, from the band masses, the Born charges and the vibrations at Γ, with the response to a field in r²SCAN", "program": "dft", "known_error": "In our tests on six simple semiconductors and halides, the electrons' coupling lay within 20% of the value that follows from measurements in five (listed by Devreese, arXiv:cond-mat/0004497) and was half of it in CuCl (whose measured phonon we took from memory), and holes, edges of d or f bands and compounds of Pb, Bi or Po weren't tested."}, "notes": ["Spin–orbit coupling is left out. Where an edge is made of the levels of Br, other than s levels, it can change that carrier's mass severalfold, and the other values change with the mass.", "Masses are in electron masses, at the polar phonons' energy from each band edge, and α is the Fröhlich coupling. The model leaves out short-range forces, which can trap a carrier whatever its α.", "The remaining notes are on the crystal's structure and ground state.", "The gap in r²SCAN+rVV10 is typically 20 to 30% too narrow, by our tests."], "structure": {"cell": {"a": 8.053, "c": 3.903}, "sites": [["Ca", "1a", 0, 0, 0], ["O", "3e", 0.3015, 0, 0], ["O", "3f", 0.7952, 0, 0.5], ["H", "6g", 0.0968, 0.4229, 0.0984], ["H", "6g", 0.1097, 0.7759, 0.5286], ["Br", "2d", "1/3", "2/3", 0.4447]], "relaxed_in": "r²SCAN+rVV10", "starting_structure": "a measured one from the Crystallography Open Database"}, "values": {"electron_frohlich_coupling": 3.01, "electron_polaron_binding_meV": 134, "electron_polaron_mass_m_e": 0.79, "hole_frohlich_coupling": 8.01, "hole_polaron_binding_meV": null, "hole_polaron_mass_m_e": null, "mean_longitudinal_polar_phonon_meV": 43}, "ground_state": {"method": "r²SCAN+rVV10", "program": "dft", "energy_above_hull_meV_per_atom": 0, "magnetic_order": "none"}, "notes_on_the_results": {"notes": ["ε∞ is 2.58 and ε₀ is 6.83, and 1/ε∞ − 1/ε₀, as a mean over directions, is 0.237. The longitudinal polar modes that screen most lie between 17 and 90 meV. One mean stands for them only roughly.", "Electrons, at Γ: the conductivity mass is 0.42, and α uses ⟨√m⟩² = 0.41. Summed over the polar modes, α is 3.01, and with a mean phonon of 43 meV the length √(ħ/2mω) is 14.6 Å. The polaron is bound by 134 meV, and its mass is 0.79.", "Holes, at Γ: the conductivity mass is 1.5, and α uses ⟨√m⟩² = 3.2. Summed over the polar modes, α is 8.01, and with a mean phonon of 41 meV the length √(ħ/2mω) is 5.4 Å. The polaron is bound by 397 meV, and its mass is 210. With the band's anisotropy, the coupling adds to the polaron's mass, to first order, as α = 15.26 would in a round band. By direction and band, the masses run from about 0.46 to 22 or more, so one mass stands for them only roughly. The polaron's binding and mass count as no value, since so strongly coupled a carrier may well trap itself and hop, which a large polaron's model doesn't describe. Many carriers would lie further from the edge than the band was followed, so the conductivity mass and the polaron's mass are rough.", "Each band within 0.12 eV of an edge is calculated out to 0.4 Å⁻¹ from it, and interpolated smoothly between the calculated directions. The conductivity mass is from the carriers' mean squared speed in those bands, by Boltzmann's weights. Their kT is set to two fifths of the phonons' energy, so that a parabolic band's current would be carried at that energy.", "For the coupling and the range of masses, a band is taken as a parabola in each direction, which understates α and the polaron's mass where it flattens further out. Where it doesn't reach the phonons' energy, the parabola is fitted where it comes nearest to that, and is rough. In the coupling, a split-off band counts by its Boltzmann factor at 300 K, or is left out if it's over 0.04 eV away and flat in some direction. A polaron's mass is the conductivity mass times the factor that Feynman's whole solution gives for the ellipsoid that best fits its band.", "The remaining notes are on the crystal's structure and ground state.", "Its volume ends 5% smaller than in the measured structure from which it began. The calculation leaves out thermal and zero-point expansion."]}, "run_times": {"this_property": ["r²SCAN+rVV10 finite-difference Γ-point phonons with their ground state (21 atoms, 45 k-points): 57 s on 16 vCPUs (AMD EPYC).", "r²SCAN DFPT permittivity and Born charges with their ground state (21 atoms, 45 k-points, further k-points of its own for the field's response): 13 s on 16 vCPUs (Intel Xeon).", "r²SCAN+rVV10 single point with band energies (21 atoms, 45 k-points, bands at 56 k-points): 8 s on 16 vCPUs (AMD EPYC).", "Together these used 21 vCPU-minutes."]}}